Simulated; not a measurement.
{"formula": "Rh4SnSb", "space_group": "Cmcm", "property": "optical response and colour of a metal", "method": {"name": "r²SCAN", "program": "dft", "known_error": "In our tests on 21 metals, its reflectance near 633 nm missed the measured one by 4 percentage points in the median, but by 19 to 28 in copper, TiN and AuAl₂, and in an earlier test by 38 in VN."}, "notes": ["The spectrum is that of independent particles, without local fields or spin–orbit coupling. The free electrons' damping isn't calculated, but taken as 0.1 eV. The transitions between bands are smeared by 0.1 eV, and their lifetimes, which would smooth peaks and dips, are left out.", "A reflectance is a flat surface's at normal incidence, and the colour is that of its mirror reflection in daylight. They and ε are means over polarisations. The film is free-standing and has that mean ε, and the sunlight is AM1.5G. The sphere is far smaller than the wavelength, and a value for a range is a mean over photon energy.", "The lowest plasmon is taken as the first energy at which ε₁ rises through zero with an ε₂ under 2, or under 5 if that zero is sharp. The strongest peak of energy loss can lie far higher. Over 8 eV ε₁ often grazes zero, so the plasmon can be many eV wide, and another zero could have counted. Its energy hasn't been tested against measurement."], "values": {"unscreened_plasma_energy_of_free_electrons_eV": 3.08, "least_unscreened_plasma_energy_over_polarisations_eV": 2.31, "polarisation_of_plasmon_and_onset": "along c", "lowest_plasmon_eV": 19.71, "interband_onset_eV": null, "reflectance_percent": {"450 nm": 51, "550 nm": 62, "633 nm": 62, "650 nm": 61}, "permittivity_at_633_nm": {"ε1": -2.8, "ε2": 30}, "interband_ε2": {"0.5 eV": 42, "0.75 eV": 43, "1 eV": 37, "1.25 eV": 38, "1.5 eV": 37, "2 eV": 29, "3 eV": 13, "5 eV": 7.7}, "plasmonic_quality_−ε1/ε2_at_633_nm": 0.1, "colour_CIELAB": {"L*": 82, "a*": -2, "b*": 8, "C*": 9}, "sunlight_absorbed_by_an_opaque_piece_percent": 40, "daylight_through_a_10_nm_film_percent": 19, "width_of_hyperbolic_range_eV": 0.0, "absorption_of_a_small_sphere_in_water_um2_per_um3": {"400 to 700 nm": 15, "700 to 1350 nm": 3.6}, "mean_interband_ε2_from_800_to_2500_nm": 39}, "structure": {"cell": {"a": 4.03, "b": 12.91, "c": 7.344}, "sites": [["Rh", "4a", 0, 0, 0], ["Rh", "4c", 0, 0.156, 0.25], ["Rh", "8f", 0, 0.3407, 0.0355], ["Sn", "4c", 0, 0.5168, 0.25], ["Sb", "4c", 0, 0.7979, 0.25]], "relaxed_in": "r²SCAN", "starting_structure": "a calculated one from the Alexandria database"}, "ground_state": {"method": "r²SCAN", "program": "dft", "energy_above_hull_meV_per_atom": 36, "magnetic_order": "none"}, "notes_on_the_results": {"notes": ["The free electrons' plasma energy is 3.08 eV (3.1 along a, 2.3 along b and 3.7 along c). The plasmon is given for light polarised along c, where the crystal conducts best. That polarisation's ε₁ first rises through zero at 0.93 eV, but with an ε₂ of 42 that is too damped to count as a plasmon. The lowest zero that is sharp, or has little loss, is the plasmon at 19.71 eV.", "For light polarised along c, the ε₂ of the transitions between bands is already over 1 at 0.3 eV, the lowest energy that is looked at, so no onset is given. A clear window, in which it stays under 1 just above the plasmon, is looked for only where the plasmon lies under 5 eV.", "At 633 nm, depending on the polarisation, it reflects 63% along a, 60% along b and 62% along c, a contrast of 3 points.", "The absorption of a small sphere of it in water has no strong, clear peak between 0.5 and 5 eV, but rises to 53 μm² per μm³ by 5 eV. The sphere's plasmon needs ε₁ near −3.5 and a small ε₂.", "From 3.56 eV to 5.12 eV, ε₁ is negative for one polarisation and positive for another, and that is the widest of several such stretches. But to count as hyperbolic it has to be larger in size than ε₂ in both, and no such range is 0.05 eV wide. Within that stretch it comes nearest at 4.68 eV, where ε is −1.5 + 8.2i along a, 2.0 + 7.5i along b and −1.5 + 8.5i along c."]}, "run_times": {"this_property": ["r²SCAN single point with independent-particle optics (12 atoms, 324 k-points, 196 bands, k·p interpolation between the k-points): 3.9 min on 4 vCPUs (AMD EPYC)."]}}